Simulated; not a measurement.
{"formula": "Zr3Zn3N", "space_group": "Fd-3m", "property": "surface energy and work function", "of": {"face": "(1 0 0)", "terminations": ["Zr, with 2 Zn at 0.21 Å beneath it as cut", "4 Zr, with Zr at 0.76 Å beneath it as cut"]}, "method": {"name": "r²SCAN on a slab", "program": "dft", "known_error": "In our r²SCAN tests, work functions were 0.2 eV too low on average and up to 0.7 (37 faces of 16 crystals), and five elements' mean surface energies within 21% of measurement; compounds' are untested."}, "notes": ["The surface stress is rough: in our test on one face of a metal, it went from 0.8 to 1.9 N/m with the mesh and the thickness.", "The cut breaks 27.4 Zr–Zn (2.91 to 3.13 Å), 16.4 Zr–Zr (3.20 Å), 11.0 Zn–Zn (2.59 to 2.74 Å) and 5.5 Zr–N (2.26 Å) bonds per nm², for the two new faces together.", "The slab's two sides differ, so its energy and stress are their means, and any pair of numbers is in the order of the terminations.", "The slab is bare and stoichiometric. A learned potential (PET-OMat) chose its cut and starting positions, from which r²SCAN relaxed it, with its middle held. A reconstruction may have been missed, and no other thickness was tried."], "values": {"mean_surface_energy_J_per_m2": 1.99, "work_function_eV": [3.8, 3.49], "mean_tensile_surface_stress_averaged_over_directions_N_per_m": 1.5, "outer_atoms_move_out_from_slab_middle_A": [{"Zr": -0.16}, {"Zr": -0.07}]}, "structure": {"origin_choice": 2, "cell": {"a": 12.081}, "sites": [["Zr", "48f", 0.4377, 0.125, 0.125], ["Zn", "16c", 0, 0, 0], ["Zn", "32e", 0.2051, 0.2051, 0.2051], ["N", "16d", 0.5, 0.5, 0.5]], "relaxed_in": "r²SCAN", "starting_structure": "a calculated one from the Materials Project", "slab": {"atoms": 56, "thickness_A": 12.1, "surface_cell": {"a": 8.54, "b": 8.54, "gamma": 90.0}}}, "ground_state": {"method": "r²SCAN", "program": "dft", "energy_above_hull_meV_per_atom": 0, "magnetic_order": "none"}, "notes_on_the_results": {"notes": ["Another cut of this face gives 2.1 J/m², as the mean of its two sides."]}, "run_times": {"this_property": ["The learned potential PET-OMat, first guess at the structure, which DFT may not use (28 atoms): 8 s on 4 vCPUs (Intel Xeon).", "The learned potential PET-OMat, screening and relaxations of candidate slabs, 4 runs: from 67 s (at most 112 atoms, 1 face) to 4.3 min (at most 112 atoms, 6 faces) on 16 vCPUs (AMD EPYC), summing to 10 min.", "r²SCAN relaxation in a fixed cell, 6 runs (cell with vacuum): from 49 s (56 atoms, 25 k-points, 5 steps) to 2.8 min (84 atoms, 15 k-points, 6 steps) on 16 vCPUs (AMD EPYC), summing to 9.8 min.", "r²SCAN single point, 9 runs: from 46 s (56 atoms, 49 k-points, cell with vacuum) to 3.0 min (84 atoms, 35 k-points, cell with vacuum) on 16 vCPUs, summing to 14 min.", "Together these used 9.2 vCPU-hours.", "These runs were for 6 cuts of its faces together."]}}